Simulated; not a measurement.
{"formula": "Au", "space_group": "P6_3/mmc", "property": "orbital make-up of the electronic states", "method": {"name": "r²SCAN, with Löwdin's projections of the states", "program": "our DFT code", "known_error": "In our tests on 61 crystals, our DFT code and VASP agreed within 0.05 eV on a centre and 1 point on a share nine times in ten, but another choice of orbitals often changes a share by 10 to 60% of itself, and typically moves a centre by 0.1 eV, or by 0.3 for an early metal's d and 0.7 for a metal's p."}, "notes": ["Our DFT code projects the states on free atoms' orbitals, made orthogonal by Löwdin's method, and our own script averages over energy, so counts and shares are approximate.", "A shell's centre is the mean energy of the middle 80% of its filled states, over all its element's atoms, and its marks are the means around their 10% and 90% points. Its count includes its share of the bonds, so a formally empty shell has one too.", "Energies are from the Fermi level, and states are counted down to −12 eV. A shell may have gaps between its marks, so its centre is a mean and needn't be a level. Weight in a distant band can pull a mark far out, and the centre too.", "Densities of states are of both spins, and are converged to about 5%, except beside narrow peaks and in dips. Those at the Fermi level are averaged over about 0.1 eV, so beside a steep edge they take in its tail.", "These states are calculated without spin–orbit coupling, which would split Au 5d."], "caution": "Some of these results are doubtful; see the notes after them.", "structure": {"cell": {"a": 2.888, "c": 4.866}, "sites": [["Au", "2c", "1/3", "2/3", 0.25]], "relaxed_in": "r²SCAN", "starting_structure": "a calculated one from the Open Quantum Materials Database"}, "values": {"filled_shells": {"Au 5d": {"electrons_per_atom": 9.8, "centre_eV": -4.24, "lower_mark_eV": -6.3, "upper_mark_eV": -2.3}}, "states_at_the_fermi_level_per_eV_per_atom": 0.28, "mean_states_per_eV_per_atom_in_ranges_from_the_fermi_level": {"−1.5 to 0 eV": 0.27, "−0.3 to 0 eV": 0.27, "0 to 0.3 eV": 0.29, "0 to 1.5 eV": 0.27}, "shares_at_the_fermi_level_percent": {"Au 5d": 30, "the rest": 70}, "states_at_the_fermi_level_per_eV_per_atom_of_its_element": {"Au 5d": 0.085}}, "ground_state": {"method": "r²SCAN", "program": "our DFT code", "energy_above_hull_meV_per_atom": 7, "magnetic_order": "none"}, "notes_on_the_results": {"notes": ["Within 1.5 eV of the Fermi level the density of states, per eV and atom and averaged over about 0.1 eV, is highest (0.30) at +0.15 eV. Within 1.5 eV of the Fermi level it is lowest (0.25) at +1.10 eV.", "The rest of the states lies in shells that aren't named, such as most elements' outer s, or in no orbital, as between the atoms. At the Fermi level it is so large that the named shells are a poor description. Most metals' empty p shells aren't projected on, so their neighbours' counts and shares take in part of that weight.", "The remaining notes are on the crystal's structure and ground state.", "The crystal's relaxation began in space group Cmcm with 2 atoms in the primitive cell, and ended within 0.03 Å of the higher symmetry of space group P6_3/mmc.", "The crystal lies 7 meV per atom above another structure of this formula, one from the Materials Project in space group Fm-3m."]}, "run_times": {"this_property": ["Our DFT code, r²SCAN single point with density of states (2 atoms, 1,372 k-points, 9,464-point k-mesh for the density of states): 19 s on 4 vCPUs (AMD EPYC)."]}}